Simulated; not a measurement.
{"title": "The residual resistivity of Cu (fcc) with Rh on sites of Cu, 12.0 for each 100 of all its sites", "composition, at.%": {"Cu": 88.0, "Rh": 12.0}, "the perfect crystal": "Cu (fcc), Fm-3m (225)", "series": ["The residual resistivity of Cu (fcc) with Rh on sites of Cu", "The residual resistivity of Cu (fcc) with defects, about 12 for each 100 of all the crystal's sites", "The residual resistivity of metals with Rh on sites of the host, about 12 for each 100 of all the crystal's sites"], "method": "The Kubo–Greenwood formula, summed by our own script on the levels and velocities of plane-wave PAW DFT in VASP 6.6.1, in r²SCAN, PBEsol and LDA, all on structures that PBEsol relaxed at 400 eV on 2×2×2 k-points. Each method has one self-consistent run on each cell, on 8 other inequivalent k-points, at 400 eV, with a Gaussian smearing of 0.1 eV and the PBE PAW datasets Cu and Rh. The runs have no spin, and no moments were tried. A periodic cell conducts perfectly by itself, so each one's conductivity, as a mean over directions, was summed with an added scattering rate η of 0.1 to 0.5 eV (a Lorentzian's half width), and fitted to 1/(ρ + aη) + cη. The result is the cells' mean ρ, and the extrapolation is our own. The atoms are at rest, so it leaves out phonons, as well as grain boundaries, surfaces, spin–orbit coupling and localisation beyond the cell.", "structures found by": "Three supercells of different shapes each had 208 Cu sites. In each, 25 random Cu atoms were replaced by Rh. Each cell was shaken and relaxed on the learned potential PET-MAD, and PBEsol then relaxed its atoms and its cell. The disorder is frozen in, and wasn't annealed. We didn't calculate whether the crystal would hold so much, or would hold it in this form, so a real film may instead have other defects, clusters or a second phase.", "our tests": "We compared about 680 of our results with about 3 defects for each 100 sites, in PBEsol, with the dilute limit by another method and program, which they needn't match exactly. In hosts with ample carriers, about 530 defects with no spin gave a median of 0.99 times that limit, with four fifths between 0.78 and 1.22 times, and all between 0.3 and 2.5. Another 70 weak scatterers, whose limit is under 5 µΩ·cm, gave 0.8 to 2.3 times, and 34 that were run with spin 0.2 to 1.9. In semimetals and other hosts with few carriers, 46 gave 0.1 to 3.3 times. That leaves out the cases that we call unresolved and ten whose guests lay in another place, and no larger amount was compared. The functionals share these errors, so their spread is no bound on them.", "lab check": "This method narrowly passed its lab check on crystals. r²SCAN (or PBEsol, for three with moments) was off by a factor of 1.32 on average, where our limit for passing is 1.35, against the measured residual resistivities of 21 crystals with 2 to 26% of vacancies or solutes. It gave 0.6 to 1.3 times the measured value, but 3.5 times for one nitride whose perfect crystal is unstable. It put in the right order all ten pairs that differ only in amount, and whose measured values differ by over 20%. None had interstitials or exchanged atoms, and none was of NiAl, TiN, Ru, Mo, Rh or Ir.", "results": {"r²SCAN": {"the residual resistivity, in µΩ·cm": 41.5, "the same from each cell alone, µΩ·cm": [39.8, 39.3, 45.5], "the same from η of 0.2 to 0.6 eV, µΩ·cm": 43.6, "the same for the perfect crystal, which should give zero, µΩ·cm": 0.0, "states at the Fermi level, per eV and atom": 0.39, "the perfect crystal's states there": 0.29}, "PBEsol": {"the residual resistivity, in µΩ·cm": 42.5, "the same from each cell alone, µΩ·cm": [40.0, 40.4, 47.0], "the same from η of 0.2 to 0.6 eV, µΩ·cm": 44.7, "the same for the perfect crystal, which should give zero, µΩ·cm": 0.0, "states at the Fermi level, per eV and atom": 0.42, "the perfect crystal's states there": 0.31}, "LDA": {"the residual resistivity, in µΩ·cm": 42.7, "the same from each cell alone, µΩ·cm": [40.4, 40.5, 47.3], "the same from η of 0.2 to 0.6 eV, µΩ·cm": 44.9, "the same for the perfect crystal, which should give zero, µΩ·cm": 0.0, "states at the Fermi level, per eV and atom": 0.41, "the perfect crystal's states there": 0.31}}, "the methods' range, as % of their mean": 3, "the resistivity over the number of defects for each 100 of all the sites, µΩ·cm": {"r²SCAN": 3.5, "PBEsol": 3.5, "LDA": 3.6}, "each element's rough share of the states at the Fermi level within the atoms' spheres, in r²SCAN, %": {"Cu": 60, "Rh": 40}, "the relaxed cells, in PBEsol": {"density, g/cm³": 9.75, "the perfect crystal's density, g/cm³": 9.37, "swelling over the perfect crystal with as many sites, % by volume (unsure by 0.5 points or more)": 3.2, "the largest principal strain of any cell against the perfect crystal, at equal volumes, % (unsure by up to 2 points)": 0.2, "rms move of the atoms from their sites, Å": 0.04, "shortest and typical distance from an atom of the first element to the nearest of the second, Å": {"Rh–Rh": [2.54, 2.59], "Rh–Cu": [2.51, 2.54], "Cu–Cu": [2.47, 2.5]}}, "the first cell": {"vectors, Å": [[3.6, -9.01, 8.979], [3.598, -7.197, -10.763], [12.575, 5.393, -0.003]], "atoms, Å": [["Cu", 16.18, -3.62, -8.96], ["Cu", 16.15, -5.44, -7.18], ["Cu", 16.16, -7.23, -5.38], ["Cu", 14.35, -10.76, -3.59], ["Cu", 16.16, -8.97, -3.59], ["Cu", 17.99, -7.21, -3.57], ["Cu", 16.17, -10.79, -1.82], ["Cu", 10.77, -5.43, -8.95], ["Cu", 12.6, -3.63, -8.95], ["Cu", 14.37, -1.82, -8.94], ["Cu", 9.0, -9.01, -7.18], ["Cu", 10.79, -7.21, -7.17], ["Cu", 12.6, -5.43, -7.15], ["Cu", 14.37, -3.62, -7.17], ["Cu", 9.01, -10.8, -5.39], ["Cu", 10.78, -9.0, -5.4], ["Cu", 12.58, -7.22, -5.39], ["Cu", 14.38, -5.43, -5.38], ["Cu", 16.11, -3.62, -5.37], ["Cu", 9.01, -12.59, -3.58], ["Cu", 10.78, -10.78, -3.6], ["Cu", 12.56, -8.99, -3.6], ["Cu", 14.36, -7.22, -3.61], ["Cu", 16.16, -5.43, -3.59], ["Cu", 8.98, -14.4, -1.8], ["Cu", 10.81, -12.58, -1.81], ["Cu", 12.55, -10.76, -1.81], ["Cu", 14.38, -8.97, -1.81], ["Cu", 16.18, -7.2, -1.78], ["Cu", 16.18, -8.99, 0.01], ["Cu", 17.98, -7.19, 0.02], ["Cu", 5.37, -7.2, -8.99], ["Cu", 8.96, -3.59, -8.97], ["Cu", 7.22, -7.22, -7.17], ["Cu", 8.99, -5.42, -7.15], ["Cu", 12.61, -1.79, -7.16], ["Cu", 14.37, -0.01, -7.2], ["Cu", 7.25, -9.01, -5.36], ["Cu", 9.0, -7.22, -5.39], ["Cu", 10.79, -5.45, -5.36], ["Cu", 12.61, -3.61, -5.37], ["Cu", 14.38, -1.8, -5.39], ["Cu", 7.22, -10.82, -3.59], ["Cu", 9.02, -9.0, -3.6], ["Cu", 10.79, -7.22, -3.59], ["Cu", 12.57, -5.43, -3.61], ["Cu", 14.36, -3.61, -3.59], ["Cu", 7.21, -12.57, -1.79], ["Cu", 9.03, -10.79, -1.81], ["Cu", 10.78, -8.99, -1.78], ["Cu", 12.56, -7.24, -1.79], ["Cu", 16.17, -3.62, -1.8], ["Cu", 7.2, -14.41, 0.02], ["Cu", 10.81, -10.78, 0.01], ["Cu", 12.57, -8.99, 0.02], ["Cu", 14.37, -7.22, 0.02], ["Cu", 16.18, -5.4, 0.01], ["Cu", 12.57, -10.8, 1.81], ["Cu", 14.4, -8.98, 1.81], ["Cu", 16.17, -7.19, 1.77], ["Cu", 3.56, -7.2, -7.19], ["Cu", 5.37, -5.4, -7.17], ["Cu", 7.21, -3.58, -7.14], ["Cu", 7.21, -5.4, -5.4], ["Cu", 8.99, -3.61, -5.36], ["Cu", 10.82, -1.8, -5.36], ["Cu", 12.58, 0.0, -5.39], ["Cu", 5.38, -9.02, -3.56], ["Cu", 7.23, -7.2, -3.59], ["Cu", 9.01, -5.44, -3.61], ["Cu", 10.81, -3.63, -3.61], ["Cu", 12.6, -1.81, -3.6], ["Cu", 14.36, -0.02, -3.58], ["Cu", 5.38, -10.82, -1.79], ["Cu", 9.02, -7.19, -1.78], ["Cu", 10.83, -5.45, -1.79], ["Cu", 12.54, -3.6, -1.79], ["Cu", 14.33, -1.84, -1.8], ["Cu", 7.17, -10.79, 0.02], ["Cu", 9.01, -9.0, 0.02], ["Cu", 10.79, -7.21, 0.02], ["Cu", 12.56, -5.41, 0.03], ["Cu", 14.33, -3.62, 0.02], ["Cu", 7.19, -12.59, 1.79], ["Cu", 9.0, -10.78, 1.81], ["Cu", 10.78, -9.0, 1.79], ["Cu", 12.59, -7.19, 1.79], ["Cu", 14.37, -5.41, 1.79], ["Cu", 16.16, -3.62, 1.81], ["Cu", 14.42, -7.19, 3.58], ["Cu", 16.16, -5.4, 3.57], ["Cu", 3.57, -5.4, -5.4], ["Cu", 5.38, -3.58, -5.41], ["Cu", 7.17, -1.81, -5.38], ["Cu", 3.55, -7.22, -3.56], ["Cu", 7.2, -3.61, -3.62], ["Cu", 9.02, -1.82, -3.62], ["Cu", 10.84, 0.01, -3.59], ["Cu", 12.58, 1.8, -3.58], ["Cu", 5.39, -7.22, -1.78], ["Cu", 7.21, -5.44, -1.77], ["Cu", 10.85, -1.8, -1.81], ["Cu", 12.59, -0.01, -1.79], ["Cu", 5.39, -9.02, 0.02], ["Cu", 7.2, -7.2, 0.03], ["Cu", 9.01, -5.43, 0.04], ["Cu", 10.82, -3.63, 0.04], ["Cu", 12.57, -1.81, 0.02], ["Cu", 14.35, -0.02, 0.0], ["Cu", 5.39, -10.78, 1.78], ["Cu", 7.2, -9.0, 1.79], ["Cu", 8.98, -7.21, 1.81], ["Cu", 10.78, -5.42, 1.82], ["Cu", 12.58, -3.61, 1.82], ["Cu", 14.35, -1.81, 1.81], ["Cu", 7.2, -10.79, 3.57], ["Cu", 8.97, -9.02, 3.58], ["Cu", 10.77, -7.21, 3.56], ["Cu", 12.6, -5.42, 3.56], ["Cu", 14.38, -3.6, 3.57], ["Cu", 12.62, -7.19, 5.36], ["Cu", 14.4, -5.43, 5.39], ["Cu", 3.57, -3.58, -3.59], ["Cu", 5.35, -1.78, -3.62], ["Cu", 7.16, -0.02, -3.61], ["Cu", 3.54, -5.42, -1.79], ["Cu", 10.84, 1.8, -1.81], ["Cu", 12.62, 3.59, -1.79], ["Cu", 5.4, -5.42, 0.03], ["Cu", 7.2, -3.64, 0.06], ["Cu", 10.82, 0.01, 0.02], ["Cu", 12.6, 1.77, 0.01], ["Cu", 5.41, -7.21, 1.81], ["Cu", 7.19, -5.42, 1.81], ["Cu", 8.99, -3.63, 1.83], ["Cu", 10.81, -1.8, 1.83], ["Cu", 12.58, -0.02, 1.8], ["Cu", 5.41, -9.01, 3.57], ["Cu", 7.18, -7.22, 3.57], ["Cu", 8.95, -5.4, 3.57], ["Cu", 10.77, -3.59, 3.58], ["Cu", 12.58, -1.79, 3.59], ["Cu", 14.38, -0.03, 3.57], ["Cu", 5.41, -10.82, 5.4], ["Cu", 7.13, -9.04, 5.39], ["Cu", 14.41, -1.75, 5.39], ["Cu", 10.76, -7.24, 7.18], ["Cu", 12.59, -5.44, 7.17], ["Cu", 14.39, -3.6, 7.18], ["Cu", 1.8, -3.61, -1.79], ["Cu", 3.56, -1.8, -1.77], ["Cu", 5.33, -0.01, -1.78], ["Cu", 3.57, -3.61, 0.02], ["Cu", 5.37, -1.78, 0.06], ["Cu", 7.17, 0.02, 0.03], ["Cu", 8.99, 1.77, 0.03], ["Cu", 3.6, -5.4, 1.81], ["Cu", 5.4, -3.61, 1.79], ["Cu", 7.19, -1.81, 1.82], ["Cu", 8.99, 0.01, 1.83], ["Cu", 10.79, 1.77, 1.82], ["Cu", 3.61, -7.19, 3.57], ["Cu", 5.41, -5.41, 3.58], ["Cu", 7.18, -3.6, 3.58], ["Cu", 8.98, -1.8, 3.58], ["Cu", 10.77, -0.01, 3.6], ["Cu", 5.43, -7.19, 5.38], ["Cu", 7.16, -5.38, 5.38], ["Cu", 8.95, -3.58, 5.36], ["Cu", 10.75, -1.78, 5.37], ["Cu", 5.42, -9.01, 7.21], ["Cu", 7.16, -7.21, 7.2], ["Cu", 8.94, -5.38, 7.18], ["Cu", 1.79, -1.82, 0.02], ["Cu", 3.58, -0.02, 0.0], ["Cu", 5.37, 1.77, -0.02], ["Cu", 1.8, -3.65, 1.77], ["Cu", 3.6, -1.81, 1.79], ["Cu", 5.41, -0.03, 1.82], ["Cu", 3.63, -3.63, 3.57], ["Cu", 3.65, -5.41, 5.38], ["Cu", 3.64, -7.18, 7.18], ["Cu", 0.03, -0.01, 0.0], ["Rh", 14.36, -12.62, -1.81], ["Rh", 17.99, -9.0, -1.78], ["Rh", 14.38, -10.78, 0.01], ["Rh", 7.2, -5.42, -8.97], ["Rh", 5.4, -9.03, -7.21], ["Rh", 10.79, -3.62, -7.13], ["Rh", 5.41, -10.83, -5.37], ["Rh", 14.35, -5.42, -1.79], ["Rh", 9.0, -12.57, 0.01], ["Rh", 5.38, -7.21, -5.38], ["Rh", 7.21, -9.01, -1.79], ["Rh", 12.6, -8.99, 3.59], ["Rh", 5.37, -5.4, -3.57], ["Rh", 9.04, -3.66, -1.8], ["Rh", 16.2, -3.6, 5.38], ["Rh", 17.96, -7.2, 3.58], ["Rh", 5.36, -3.6, -1.76], ["Rh", 7.17, -1.8, -1.77], ["Rh", 9.03, 0.04, -1.82], ["Rh", 3.58, -7.21, 0.01], ["Rh", 9.02, -1.8, 0.04], ["Rh", 8.93, -7.24, 5.38], ["Rh", 10.76, -5.41, 5.37], ["Rh", 12.61, -3.58, 5.38], ["Rh", 10.8, 3.58, -0.01]]}, "run_times": ["relaxations with the learned potential PET-MAD, and not DFT, 4 runs (208 atoms): 30 to 42 s each on 4 vCPUs (AMD EPYC, Intel Xeon).", "PBEsol relaxation, in VASP, 4 runs (208 atoms): 903 to 4,137 s each on 32 vCPUs (AMD EPYC, Intel Xeon).", "r²SCAN single point with optical matrix elements, in VASP, 6 runs (208 atoms): 2,275 to 6,685 s each on 32 vCPUs (AMD EPYC, Intel Xeon).", "PBEsol single point with optical matrix elements, in VASP, 6 runs (208 atoms): 2,152 to 6,639 s each on 32 vCPUs (AMD EPYC, Intel Xeon).", "LDA single point with optical matrix elements, in VASP, 6 runs (208 atoms): 2,284 to 10,520 s each on 32 vCPUs (AMD EPYC, Intel Xeon)."]}